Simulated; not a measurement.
{"formula": "BaZn2As2", "space_group": "Pnma", "property": "orbital make-up of the electronic states", "method": {"name": "r²SCAN, with Löwdin's projections of the states", "program": "our DFT code", "known_error": "In our tests on 61 crystals, our DFT code and VASP agreed within 0.05 eV on a centre and 1 point on a share nine times in ten, but another choice of orbitals often changes a share by 10 to 60% of itself, and typically moves a centre by 0.1 eV, or by 0.3 for an early metal's d and 0.7 for a metal's p."}, "notes": ["Our DFT code projects the states on free atoms' orbitals, made orthogonal by Löwdin's method, and our own script averages over energy, so counts and shares are approximate.", "A shell's centre is the mean energy of the middle 80% of its filled states, over all its element's atoms, and its marks are the means around their 10% and 90% points. Its count includes its share of the bonds, so a formally empty shell has one too.", "In our tests against measurement (in arXiv:1505.05245 and arXiv:2007.11150), r²SCAN put the d states of Zn and Cd 1.6 to 3.2 eV too high.", "Energies are from the valence-band top, and states are counted down to −17 eV. A shell may have gaps between its marks, so its centre is a mean and needn't be a level. Weight in a distant band can pull a mark far out, and the centre too.", "The shares of the highest filled and the lowest empty state are means over any states that are degenerate with them. Those within 0.3 eV can differ, since a flatter band nearby can outweigh that state.", "The rest of the states lies in shells that aren't named, such as most elements' outer s, or in no orbital, as between the atoms. Most metals' empty p shells aren't projected on, so their neighbours' counts and shares take in part of that weight.", "The empty d shell of Ba is projected on for the shares, and not for the counts.", "The d shell of Ba is wide enough to take in part of the neighbours' states, so its weight in the filled states can be too high.", "These states are calculated without spin–orbit coupling, which would split Ba 5p."], "caution": "The crystal's structure or ground state is in some doubt; see the notes after the results.", "values": {"filled_shells": {"Ba 5p": {"electrons_per_atom": 6.0, "centre_eV": -13.9, "lower_mark_eV": -14.1, "upper_mark_eV": -12.9}, "Zn 3d": {"electrons_per_atom": 10.0, "centre_eV": -7.52, "lower_mark_eV": -7.7, "upper_mark_eV": -7.2}, "As 4s": {"electrons_per_atom": 1.8, "centre_eV": -10.92, "lower_mark_eV": -12.1, "upper_mark_eV": -6.8}, "As 4p": {"electrons_per_atom": 4.8, "centre_eV": -2.74, "lower_mark_eV": -5.9, "upper_mark_eV": -1.0}}, "shares_within_0.3_eV_of_the_valence_band_top_percent": {"As 4p": 87, "Ba 5d": 5, "Zn 3d": 4, "As 4s": 1, "the rest": 4}, "shares_within_0.3_eV_of_the_conduction_band_bottom_percent": {"Ba 5d": 56, "As 4p": 13, "As 4s": 2, "Zn 3d": 1, "the rest": 28}, "shares_of_the_highest_filled_state_percent": {"As 4p": 89, "Zn 3d": 3, "Ba 5d": 3, "As 4s": 1, "the rest": 4}, "shares_of_the_lowest_empty_state_percent": {"Ba 5d": 53, "As 4p": 13, "As 4s": 1, "Zn 3d": 1, "the rest": 32}}, "structure": {"cell": {"a": 10.032, "b": 4.246, "c": 10.874}, "sites": [["Ba", "4c", 0.247, 0.25, 0.3262], ["Zn", "4c", 0.048, 0.25, 0.6172], ["Zn", "4c", 0.099, 0.25, 0.0505], ["As", "4c", 0.3504, 0.25, 0.0399], ["As", "4c", 0.4788, 0.25, 0.6595]], "relaxed_in": "r²SCAN", "starting_structure": "a measured one from the Crystallography Open Database"}, "ground_state": {"method": "r²SCAN", "program": "our DFT code", "energy_above_hull_meV_per_atom": 0, "magnetic_order": "none"}, "notes_on_the_results": {"notes": ["The highest energy at which Ba 5p holds most of the states is −13.60 eV, and the next band begins 1.30 eV above that.", "The remaining notes are on the crystal's structure and ground state.", "Learned potentials relaxed some other structures of this formula and put them higher, and DFT didn't calculate them, so one may still be lower.", "At its size, the gap in r²SCAN is typically 20 to 40% too narrow, by our tests, and can be under half the real one."]}, "run_times": {"this_property": ["Our DFT code, r²SCAN single point with density of states, 2 runs (20 atoms, 63 k-points, 390-point k-mesh for the density of states): 46 to 47 s each on 16 vCPUs (AMD EPYC).", "Of these, the runs added for the analysis of the shells (methods run: r²SCAN) used 13 vCPU-minutes.", "Of these, the runs added for the analysis of the band edges (methods run: r²SCAN) used 12 vCPU-minutes.", "A calculation may also rest on runs that weren't added for it."]}}